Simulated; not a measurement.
{"formula": "Cr(NH3)2HP2O7·3H2O", "space_group": "P-1", "property": "band gap and magnetic moments under pressure", "method": {"name": "r²SCAN+U+rVV10 (U = 1 eV on Cr), from cells of slightly less and more volume with the shape and atoms relaxed, at 0 K", "program": "dft", "known_error": "In our tests of r²SCAN on nine mostly stiff crystals without moments, the gap's dE/d ln V was on average 1.0 eV from the measured one and its dE/dP 7 meV per GPa, though a soft crystal's error per GPa can be many times that, and those tests say nothing of a magnet's slopes."}, "notes": ["Its molecules, chains or layers are only weakly bound to one another, so the modulus, and any slope per GPa, is rough.", "The remaining notes are on the crystal's structure and ground state.", "In our tests on oxides, the gap in r²SCAN with a U missed measured ones by 0.5 eV on average, and was about as often too wide as too narrow.", "r²SCAN+U+rVV10 can choose the wrong magnetic order, or give one to a crystal that really has none."], "caution": "The crystal's structure or ground state is in some doubt; see the notes after the results.", "structure": {"cell": {"a": 6.865, "b": 8.098, "c": 9.52, "alpha": 104.48, "beta": 100.36, "gamma": 101.82}, "sites": [["N", "2i", 0.1626, 0.4292, 0.3898], ["N", "2i", 0.3126, 0.2124, -0.0054], ["H", "2i", 0.0437, 0.3414, 0.4051], ["H", "2i", 0.0456, 0.6918, 0.0237], ["H", "2i", 0.1079, 0.2937, 0.7192], ["H", "2i", 0.1381, 0.729, 0.888], ["H", "2i", 0.1178, 0.5415, 0.3893], ["H", "2i", 0.2079, 0.0964, 0.9324], ["H", "2i", 0.2078, 0.211, 0.5931], ["H", "2i", 0.2217, 0.9286, 0.5041], ["H", "2i", 0.2795, 0.4648, 0.4833], ["H", "2i", 0.297, 0.646, 0.2021], ["H", "2i", 0.3204, 0.2959, 0.9308], ["H", "2i", 0.4513, 0.1826, 0.0134], ["H", "2i", 0.4749, 0.3878, 0.7597], ["Cr", "2i", 0.2462, 0.3197, 0.1964], ["P", "2i", 0.2189, 0.9646, 0.278], ["P", "2i", 0.3805, 0.8257, 0.7109], ["O", "2i", 0.0172, 0.6564, 0.9133], ["O", "2i", 0.1219, 0.0769, 0.1961], ["O", "2i", 0.1193, 0.7683, 0.2133], ["O", "2i", 0.2223, 0.0285, 0.4464], ["O", "2i", 0.212, 0.8048, 0.5757], ["O", "2i", 0.2289, 0.3142, 0.6787], ["O", "2i", 0.3148, 0.845, 0.8549], ["O", "2i", 0.3786, 0.5589, 0.1846], ["O", "2i", 0.4517, 0.9874, 0.2652], ["O", "2i", 0.5033, 0.3168, 0.3221]], "relaxed_in": "r²SCAN+U+rVV10 (U = 1 eV on Cr)", "starting_structure": "a calculated one from the Materials Project"}, "values": {"gap_slope_with_pressure_meV_per_GPa": 77.1, "gap_slope_with_log_volume_eV": -1.86, "least_direct_gap_slope_with_log_volume_eV": -1.84, "log_moment_slope_with_log_volume": 0.0, "hydrostatic_bulk_modulus_GPa": 24.1}, "ground_state": {"method": "r²SCAN+U+rVV10", "program": "dft", "energy_above_hull_meV_per_atom": 25, "band_gap_eV": 4.26, "magnetic_order": "antiferromagnetic", "kind_of_order_is_decided_in_this_method": false}, "notes_on_the_results": {"notes": ["With 2% less and more volume (steps of 0.02 in ln V), and the shape and atoms relaxed, in the same magnetic order, the pressure changes by +0.52 and −0.45 GPa, which is a bulk modulus of 24.1 GPa. Each 1% of volume changes a by 0.43%, b by 0.35% and c by 0.29%, and the angles too.", "The r²SCAN+U+rVV10 gap changes by +36 meV when squeezed and by −38 meV when stretched, so dE/d ln V is −1.86 eV and dE/dP is 77.1 meV per GPa.", "The least direct gap changes by +36 meV when squeezed and by −38 meV when stretched, so its dE/d ln V is −1.84 eV and its dE/dP is 76.2 meV per GPa.", "The integral of the spin density's size, which is 0.12 μB per atom, changes by −0.01% when squeezed and by 0.00% when stretched, so d ln m/d ln V is 0.00.", "The remaining notes are on the crystal's structure and ground state.", "The magnetic order is undecided, since the lowest states are too close to rank with confidence.", "The gap depends on the order: in r²SCAN+U+rVV10 and on the same k-points, another state, with a net moment of 3.0 μB per formula unit, has a gap that is 0.07 eV narrower."]}, "run_times": {"this_property": ["r²SCAN+U+rVV10 relaxation in a fixed cell, 11 runs (56 atoms, 96 k-points, spin-polarised): from 1.7 min (1 step) to 12 min (9 steps) on 16 vCPUs (Intel Xeon), summing to 80 min.", "r²SCAN+U+rVV10 single point with band energies, 3 runs (56 atoms, 96 k-points, bands at 81 k-points, spin-polarised): 3.4 to 3.6 min each on 16 vCPUs (Intel Xeon), summing to 10 min.", "Together these used 24 vCPU-hours."]}}